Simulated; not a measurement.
{"formula": "Cu2ZnInS4", "space_group": "I-42m", "property": "Bader charges", "method": {"name": "r²SCAN, with Bader's analysis of the density", "program": "our DFT code", "known_error": "In our tests on over 100 crystals, our DFT code's and VASP's mean charges of an element differed by 0.01 e in the median, and by about 0.3 e at most, in perchlorates, where our DFT code's match a calculation with all the electrons."}, "notes": ["A Bader charge is not an oxidation state: in a salt it's usually smaller, and in an alloy it also counts how the atoms share the space.", "Our own script averages the atoms' charges, and gives any maximum of the density on a bond between two like atoms of a non-metal or metalloid to those atoms.", "Electrons between the atoms, as in an electride, count as an atom's unless the density has a maximum there."], "structure": {"cell": {"a": 5.393, "c": 10.884}, "sites": [["Cu", "4d", 0, 0.5, 0.25], ["Zn", "2a", 0, 0, 0], ["In", "2b", 0, 0, 0.5], ["S", "8i", 0.2381, 0.2381, 0.1339]], "relaxed_in": "r²SCAN", "starting_structure": "a calculated one from the Alexandria database"}, "values": {"mean_charges_e": {"Cu": 0.61, "Zn": 0.94, "In": 1.32, "S": -0.87}, "mean_basin_volumes_Å3": {"Cu": 13.6, "Zn": 13.1, "In": 18.3, "S": 24.9}}, "ground_state": {"method": "r²SCAN", "program": "our DFT code", "energy_above_hull_meV_per_atom": 19, "magnetic_order": "none"}, "run_times": {"this_property": ["Our DFT code, r²SCAN single point with Bader charges (8 atoms, 600 k-points): 25 s on 4 vCPUs (AMD EPYC)."]}}